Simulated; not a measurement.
{"formula": "RbCeBeSe3", "space_group": "P2_1/m", "property": "Bader charges", "method": {"name": "r²SCAN+rVV10, with Bader's analysis of the density", "program": "our DFT code", "known_error": "In our tests on over 100 crystals, our DFT code's and VASP's mean charges of an element differed by 0.01 e in the median, and by about 0.3 e at most, in perchlorates, where our DFT code's match a calculation with all the electrons."}, "notes": ["Sites are numbered by element in the order of the structure's list, and are given only where an element's atoms differ by 0.05 e or more.", "A Bader charge is not an oxidation state: in a salt it's usually smaller, and in an alloy it also counts how the atoms share the space.", "Our own script averages the atoms' charges, and gives any maximum of the density on a bond between two like atoms of a non-metal or metalloid to those atoms.", "The remaining notes are on the crystal's structure and ground state.", "r²SCAN leaves the 4f electron of trivalent Ce at the Fermi level, which can make an insulator a metal. A partly filled 4f shell has several states in r²SCAN, and a calculation can end in one that is up to 0.1 eV per atom above the lowest.", "r²SCAN+rVV10 can choose the wrong magnetic order, or give one to a crystal that really has none."], "caution": "The crystal's structure or ground state is in some doubt; see the notes after the results.", "structure": {"cell": {"a": 9.576, "b": 4.145, "c": 9.475, "beta": 106.49}, "sites": [["Rb", "2e", 0.195, 0.25, 0.2328], ["Ce", "2e", 0.6678, 0.25, 0.1549], ["Be", "2e", 0.0733, 0.25, 0.6066], ["Se", "2e", 0.1115, 0.25, 0.8449], ["Se", "2e", 0.5447, 0.25, 0.8323], ["Se", "2e", 0.8391, 0.25, 0.4762]], "relaxed_in": "r²SCAN+rVV10", "starting_structure": "a calculated one from the Alexandria database"}, "values": {"mean_charges_e": {"Rb": 0.82, "Ce": 1.8, "Be": 1.63, "Se": -1.41}, "charges_of_unlike_sites_e": {"Se1": -1.42, "Se2": -1.26, "Se3": -1.56}, "mean_basin_volumes_Å3": {"Rb": 28.1, "Ce": 21.1, "Be": 2.7, "Se": 39.9}}, "ground_state": {"method": "r²SCAN+rVV10", "program": "our DFT code", "energy_above_hull_meV_per_atom": 82, "magnetic_order": "ferromagnetic", "kind_of_order_is_decided_in_this_method": false}, "notes_on_the_results": {"notes": ["The basins leave out 5% of the cell, where the density is under 0.001 electrons per bohr³.", "The remaining notes are on the crystal's structure and ground state.", "The magnetic order is undecided, since the lowest states are too close to rank with confidence.", "Beside the open 4f shell of trivalent Ce, the gap in r²SCAN+rVV10 usually opens at the 4f levels, and one of this size was typically a third of HSE06's in our tests."]}, "run_times": {"this_property": ["Our DFT code, r²SCAN+rVV10 single point with Bader charges (12 atoms, 120 k-points, spin-polarised): 2.0 min on 16 vCPUs (Intel Xeon)."]}}